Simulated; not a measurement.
{"formula": "Mg6Pd2In", "space_group": "Immm", "property": "plasma frequency and Fermi velocity", "method": {"name": "r²SCAN", "program": "The DFT code and BoltzTraP2 26.3.1", "known_error": "In our tests on 28 metals, its plasma frequencies missed the measured ones by 13% in the median and were mostly too high, most of all in the magnets Fe and FeSn, at 1.7 and 2.6 times the measured."}, "notes": ["BoltzTraP2 interpolated the bands from 4913 irreducible k-points. The sums over the Fermi surface are at 300 K, without spin–orbit coupling. The plasma frequency is Drude's, unscreened. All electrons are taken to have one mean free path λ, which isn't calculated. Correlations that make electrons heavier are left out."], "structure": {"cell": {"a": 8.543, "b": 8.739, "c": 9.77}, "sites": [["Mg", "8l", 0, 0.1962, 0.1606], ["Mg", "8m", 0.2949, 0, 0.2479], ["Mg", "8n", 0.3141, 0.2967, 0], ["Pd", "4e", 0.1749, 0, 0], ["Pd", "4i", 0, 0, 0.3593], ["In", "2b", 0, 0.5, 0.5], ["In", "2d", 0.5, 0, 0.5]], "relaxed_in": "r²SCAN", "starting_structure": "a calculated one from the Alexandria database"}, "values": {"plasma_frequency_eV": 4.51, "rms_fermi_velocity_1e5_m_per_s": 6.75, "resistivity_times_mean_free_path_1e-16_ohm_m2": 17.8, "lowest_plasma_frequency_eV": 4.15, "highest_plasma_frequency_eV": 4.83, "resistivity_times_mean_free_path_along_best_axis_1e-16_ohm_m2": 15.4, "resistivity_times_mean_free_path_along_worst_axis_1e-16_ohm_m2": 20.6}, "ground_state": {"method": "r²SCAN", "program": "dft", "energy_above_hull_meV_per_atom": 21, "magnetic_order": "none"}, "notes_on_the_results": {"notes": ["The plasma frequency is 4.83 eV along b, 4.53 along c and 4.15 along a, with a root mean square of 4.51. On their own k-mesh, these sums have 0.35 states per eV and atom at the Fermi level.", "The resistivity times λ is 15.4 × 10⁻¹⁶ Ω m² along b, 18.1 along c and 20.6 along a, with a harmonic mean of 17.8."]}, "run_times": {"this_property": ["r²SCAN single point with band energies, 16 runs (18 atoms, 5×5×5 k-mesh): from 10 s (bands at 38 k-points) to 60 s (bands at 983 k-points) on 16 vCPUs (AMD EPYC), summing to 9.7 min.", "BoltzTraP2, band interpolation and Boltzmann transport, 5 runs (18 atoms, 7 bands): from 6 s (38 irreducible k-points) to 21 s (1,719 irreducible k-points) on 4 vCPUs (Intel Xeon), summing to 55 s.", "BoltzTraP2, band interpolation and Boltzmann transport (18 atoms, 7 bands, 4,913 irreducible k-points): 1.8 min on 32 vCPUs (AMD EPYC).", "Together these used 3.6 vCPU-hours."]}}